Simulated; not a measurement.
{"reaction": "[SiF₅(H₂O)]⁻ + F⁻ ⇌ [SiF₆]²⁻ + H₂O", "what": "Binding of F⁻, to give Si(IV) with 6 × fluoride, at a net charge of −2", "ligand": {"name": "fluoride", "as_a_neutral_molecule": "HF", "SMILES_without_its_movable_protons,_and_with_its_donors_numbered": "[F-:1]"}, "about": "An equilibrium in water at 25 °C and infinite dilution, of the sort that decides what wet etches, cleans and polishes dissolve and keep in solution. A complex here has one central atom, and is given in its lowest form found, with whatever number of bound waters that has. Ions and ligands are crossed to fill series, so many of these species would really precipitate, polymerise or react further, or form too slowly to be seen, and none of that is considered.", "series": ["Binding of F⁻, to give M(IV) with 6 × fluoride, at a net charge of −2", "Binding of L, with a charge of −1, to give Si(IV) with 6 × L, at a net charge of −2", "Binding of F⁻, to give Si(IV) with n × fluoride, at a net charge of +4 − n"], "method": {"solvent": "There are two models of the water, both inside a continuum. The fuller one gives each solute 12 explicit outer waters, beyond any that are bound to its centre. The other has no outer waters. The continuum has no hydrogen bonds, and hydrates small or highly charged ions too weakly, so without outer waters a reaction that neutralises charge is often too favourable by many powers of ten.", "structures": "The learned potential OrbMol-v2, with a cheap continuum and corrections from DFT, searched the number of bound waters, the donors, the protons' places, the shape and the conformation. The lowest forms were then relaxed in B3LYP-D4 by PySCF, in C-PCM water with SMD's radii, with def2-SVP on H to F, def2-TZVP on heavier atoms (less the main groups' f functions), and diffuse functions on N, chalcogens and halogens. They were ranked by their free energy in ωB97M-V, the main method, less 8 kJ/mol for each bound water, which is our estimate of its gain from outer waters. The lowest was given outer waters, as were any close second and any likely form with one or two more bound waters, which may last only among outer ones. The lowest of those was then taken, by that method and the potential's vibrations, or by DFT's own where those were in doubt. It's used in every method. The model with no outer waters uses the form from which that cluster was begun, which needn't be its own lowest. Except under its clusters, a species is described below as it is with no outer waters.", "outer_waters": "The learned potential searched about 250 arrangements of the outer waters on that form, and B3LYP-D4 relaxed the whole of the likeliest cluster in which the solute keeps its protons and ligands. Its vibrations are from one-sided differences of DFT's forces, less the potential's estimate of their anharmonic error. A solute X has the chemical potential of X(H₂O)₁₂, less that of (H₂O)₁₂ at a twelfth of the liquid's concentration. One minimum so stands for the liquid's many arrangements. Bound waters may come off as it relaxes, which leaves more than 12 outer ones, and those further ones are subtracted at water's own chemical potential. The solute's conformation isn't searched again among the waters, so it may keep an inner hydrogen bond that they would really open. A free ligand, or an ion with only water's ligands, usually has the mean of two or three independent searches. Any CCSD(T) value with outer waters is ωB97M-V's, plus what CCSD(T) changes in the reaction without them, in which each proton is for this counted as H₃O⁺ less H₂O. There is none if a species has another form among the waters.", "free_energies": "All methods share the terms for nuclear motion: a rigid rotor with B3LYP-D4's unscaled harmonic vibrations, from differences of its forces, with Grimme's free-rotor entropy for modes under about 100 cm⁻¹. Small imaginary wavenumbers, which waters' nearly free turns often give, count as real. The terms include the spin's multiplicity and the symmetry number, which for a complex and its clusters is that of its donors on the nearest ideal polyhedron, halved if it's chiral and its ligand isn't. A linear complex has the whole molecule's, if that is larger. Other forms, conformers and orbital degeneracy aren't counted. Solutes are at 1 mol/L, and water is the pure liquid.", "energies": "Final energies are single points by PySCF, in the def2-TZVPD basis with density fitting, in SMD's continuum of water at 25 °C, with SMD18's radii for Br and I and at least 2 Å for each metal. Elements past Kr have def2's scalar-relativistic core potentials, and there is no other relativity, no spin–orbit coupling and no counterpoise correction. The second continuum is C-PCM, with 1.2 times the van der Waals radii (1.32 Å for H, and at least 2.4 Å for metals) and no surface tensions. The values in a vacuum are on the same structures. There most ions with two or more negative charges don't bind their last electrons, which only the basis holds in. CCSD(T) is a composite estimate of its basis limit in a vacuum, with ωB97M-V's solvation energy added: Hartree–Fock in quadruple zeta, MP2's correlation extrapolated from triple and quadruple zeta (both by PySCF), and Psi4's DLPNO-CCSD(T) less its local MP2 in triple zeta, with its normal cut-offs, but for a tight one on pairs and looser ones on triples. The bases are jun-cc-pV(n+d)Z for H, B to F and Al to Cl, cc-pwCVnZ for the d block, and aug-cc-pwCVnZ less its highest diffuse shell for the heavier p block, with core potentials from Cu on. The d block's outer cores and the heavier p block's d shells are correlated, and other cores are frozen. On 14 small reactions of ours, the local approximation was 0.014 eV (0.6% of their mean size) from canonical CCSD(T) on average, and at most 0.04 eV (3%), and bound every complex a little too weakly.", "water": "With outer waters, a water molecule's chemical potential is the step from (H₂O)₁₂ to (H₂O)₁₃, by the means of about 16 searches of each. Without them, it's that of one molecule in the continuum, at 55.34 mol/L.", "properties": "Charges, spins and Wiberg's bond orders are of ωB97M-V's orbitals in SMD, in intrinsic atomic orbitals that are built on the free atoms' Hartree–Fock orbitals. The frontier levels are that calculation's too, where the lowest empty one is often a diffuse state, and the dipole is about the centre of mass.", "tests": "Of 464 species that were searched again with twice the starts, 13 came out over 14 kJ/mol lower with outer waters, which is 2.5 powers of ten in a constant, and 13 as much higher. The largest fall was 25 kJ/mol. Of 925 searches of outer waters on ions that had several, 1 ended over 25 kJ/mol above their middle one, or the lower of two. Such a stray is left out, but wouldn't be noticed in a complex with a ligand, which nearly always has only one. In 189 reactions with no outer waters, ωB97M-V/def2-QZVPPD was 2.9 kJ/mol from the main method on average (4.2% of their free energies' mean size). In 189 reactions with no outer waters, ωB97M-V by Psi4 was 0.9 kJ/mol from the main method on average (1.3% of their free energies' mean size).", "runs": "The runs below include those on rival forms, whose warnings needn't apply to the forms that are used."}, "results": [{"model": "with 12 outer waters", "equation": "[SiF₅(H₂O)]⁻ + F⁻ ⇌ [SiF₆]²⁻ + H₂O", "known_error": "Against 553 binding constants that were measured, or follow from measured constants, ωB97M-V's values with 12 outer waters were 2.5 powers of ten off on average (50% of their mean size), with a mean error of +1.8. The other methods' average misses were: PBE0-D3(BJ) 3.3, r²SCAN-D4 2.9, CCSD(T) 2.5 (on 131). Between like-charged cases that differ only in the ion or the ligand, the 2741 changes were off by 67% of their measured mean size, and 92% of the 1754 of a power of ten or more had the right sign. Within one oxidation state, the 2708 changes were off by 67% of their measured mean size, and 92% of the 1736 of a power of ten or more had the right sign. The check of ωB97M-V, whose marks were 2 powers of ten, 50% and 85%, was missed. For the 270 with a ligand that we class, like this one, as binding by one donor, the mean error was +0.3, with a standard deviation of 1.9. For the 12 with this case's charges, the mean error was −0.8, with a standard deviation of 2.0. For the 44 with this ligand, the mean error was +0.1, with a standard deviation of 1.5. Too few have this ion to give an error for those.", "scatter": "Independent searches of one solute's outer waters scatter by about 6 kJ/mol, which here is a standard deviation of about 1.5 in the value.", "log₁₀ K of binding": {"ωB97M-V": 0.6, "PBE0-D3(BJ)": 0.0, "r²SCAN-D4": -0.8, "CCSD(T)": 1.6}, "agreement": "The 4 methods differ in sign, and span 2.4. They share the structures and the model of the water, whose errors aren't in that spread."}, {"model": "with no outer waters", "equation": "[SiF₅(H₂O)]⁻ + F⁻ ⇌ [SiF₆]²⁻ + H₂O", "known_error": "Against 553 binding constants that were measured, or follow from measured constants, ωB97M-V's values with no outer waters were 9.3 powers of ten off on average (185% of their mean size), with a mean error of +9.3. The other methods' average misses were: PBE0-D3(BJ) 10.0, r²SCAN-D4 10.1, LC-ωPBE-D3(BJ) 10.4, CCSD(T) 9.1 (on 188). Between like-charged cases that differ only in the ion or the ligand, the 2741 changes were off by 121% of their measured mean size, and 93% of the 1754 of a power of ten or more had the right sign. Within one oxidation state, the 2708 changes were off by 120% of their measured mean size, and 93% of the 1736 of a power of ten or more had the right sign. The check of ωB97M-V, whose marks were 2 powers of ten, 50% and 85%, was missed. For the 270 with a ligand that we class, like this one, as binding by one donor, the mean error was +6.9, with a standard deviation of 5.1. For the 12 with this case's charges, the mean error was +3.5, with a standard deviation of 5.4. For the 44 with this ligand, the mean error was +14.4, with a standard deviation of 3.7. Too few have this ion to give an error for those.", "log₁₀ K of binding": {"ωB97M-V": 15.5, "PBE0-D3(BJ)": 15.3, "r²SCAN-D4": 16.0, "LC-ωPBE-D3(BJ)": 14.9, "CCSD(T)": 16.4}, "agreement": "The 5 methods agree in sign, and span 1.5, or 10% of ωB97M-V's value. They share the structures and the model of the water, whose errors aren't in that spread.", "in_another_continuum": {"ωB97M-V in C-PCM": 15.2}}], "free_energy's_parts_kJ_per_mol": {"ωB97M-V energy in a vacuum": 167.2, "ωB97M-V SMD solvation": -257.7, "B3LYP-D4 nuclear motion, with spin and symmetry": 2.1, "total with no outer waters": -88.4, "ωB97M-V change to the model with outer waters": 84.7, "total with 12 outer waters": -3.7}, "species": [{"species": "[SiF₅(H₂O)]⁻", "spin": "singlet", "coordination_number": 6, "shape": "octahedral", "opposite_each_other": ["F and F", "F and F", "F and H₂O"], "bonds_to_the_centre": [{"donor": "F", "B3LYP-D4_lengths_Å": [1.667, 1.683, 1.684, 1.684, 1.688], "ωB97M-V_bond_orders": [0.54, 0.52, 0.52, 0.52, 0.52]}, {"donor": "H₂O", "B3LYP-D4_lengths_Å": [2.01], "ωB97M-V_bond_orders": [0.32]}], "ωB97M-V_charges_e": {"Si": 2.03, "F, on average": -0.65, "H₂O": 0.2}, "most_positive_proton": {"on": "O", "ωB97M-V_charge_e": 0.442, "B3LYP-D4_bond_length_Å": 0.973}, "ωB97M-V_levels_eV": {"highest filled": -11.867, "lowest empty": 0.848}, "ωB97M-V_dipole_D": 7.63, "ωB97M-V_SMD_solvation_energy_kJ_per_mol": -295.7, "CCSD_T1_diagnostic": 0.0112, "B3LYP-D4_zero_point_energy_kJ_per_mol": 102.2, "symmetry_number": 4, "searched": {"relaxations by the learned potential": 352, "constitutions ranked by DFT": 5, "forms that DFT began to relax": 6}, "other_forms": [{"form": "[SiF₅]⁻", "spin": "singlet", "shape": "trigonal bipyramidal", "donors": {"F": 5}, "free_energy_above_it_with_no_outer_waters_kJ_per_mol": {"ωB97M-V": -6.5, "PBE0-D3(BJ)": -12.4, "r²SCAN-D4": -5.9, "LC-ωPBE-D3(BJ)": -9.9}}], "forms_compared_with_outer_waters": {"about": "Each is from its own search, and as DFT left it. Their free energies are by ωB97M-V and the learned potential's vibrations, and are unsure by about 10 kJ/mol. ", "forms": [{"form": "[SiF₅(H₂O)]⁻", "spin": "singlet", "shape": "octahedral", "donors": {"F": 5, "H₂O": 1}, "free_energy_kJ_per_mol": 0}, {"form": "[SiF₅]⁻", "spin": "singlet", "shape": "trigonal bipyramidal", "donors": {"F": 5}, "free_energy_kJ_per_mol": 53}]}, "its_clusters_with_outer_waters": [{"hydrogen_bonds_given_to_the_outer_waters": 2, "hydrogen_bonds_taken_from_them": 5, "ωB97M-V_charge_on_them_e": 0.02, "B3LYP-D4_bonds_to_the_centre_Å": {"F": [1.695, 1.696, 1.703, 1.703, 1.704], "H₂O": [1.828]}, "ωB97M-V_chemical_potential_less_that_with_no_outer_waters_kJ_per_mol": -17.0}]}, {"species": "F⁻", "spin": "singlet", "ωB97M-V_most_negative_donor's_charge_e": -1.0, "ωB97M-V_levels_eV": {"highest filled": -10.196, "lowest empty": 3.901}, "ωB97M-V_dipole_D": 0.0, "ωB97M-V_SMD_solvation_energy_kJ_per_mol": -358.7, "CCSD_T1_diagnostic": 0.0207, "B3LYP-D4_zero_point_energy_kJ_per_mol": 0.0, "symmetry_number": 1, "its_clusters_with_outer_waters": [{"hydrogen_bonds_given_to_the_outer_waters": 0, "hydrogen_bonds_taken_from_them": 5, "ωB97M-V_charge_on_them_e": -0.36, "ωB97M-V_chemical_potential_less_that_with_no_outer_waters_kJ_per_mol": -73.5}, {"hydrogen_bonds_given_to_the_outer_waters": 0, "hydrogen_bonds_taken_from_them": 4, "ωB97M-V_charge_on_them_e": -0.35, "ωB97M-V_chemical_potential_less_that_with_no_outer_waters_kJ_per_mol": -68.4}, {"hydrogen_bonds_given_to_the_outer_waters": 0, "hydrogen_bonds_taken_from_them": 4, "ωB97M-V_charge_on_them_e": -0.33, "ωB97M-V_chemical_potential_less_that_with_no_outer_waters_kJ_per_mol": -70.5}]}, {"species": "[SiF₆]²⁻", "spin": "singlet", "coordination_number": 6, "shape": "octahedral", "bonds_to_the_centre": [{"donor": "F", "B3LYP-D4_lengths_Å": [1.713, 1.713, 1.713, 1.714, 1.714, 1.714], "ωB97M-V_bond_orders": [0.49, 0.49, 0.49, 0.49, 0.49, 0.49]}], "ωB97M-V_charges_e": {"Si": 2.02, "F, on average": -0.67}, "ωB97M-V_levels_eV": {"highest filled": -11.339, "lowest empty": 1.099}, "ωB97M-V_dipole_D": 0.0, "ωB97M-V_SMD_solvation_energy_kJ_per_mol": -881.3, "CCSD_T1_diagnostic": 0.0119, "B3LYP-D4_zero_point_energy_kJ_per_mol": 40.5, "B3LYP-D4_symmetric_stretch_of_the_bonds_to_the_centre_cm⁻¹": 615, "symmetry_number": 24, "searched": {"relaxations by the learned potential": 352, "constitutions ranked by DFT": 2, "forms that DFT began to relax": 2}, "B3LYP-D4_harmonic_wavenumbers_cm⁻¹": "248 250 252 379 382 384 440 442 450 452 454 615 670 674 676", "B3LYP-D4_atoms_Å": "Si 0.000 0.000 0.000; F 0.329 -1.117 1.257; F -0.329 1.117 -1.257; F -1.310 -0.973 -0.522; F -1.055 0.862 1.041; F 1.309 0.973 0.522; F 1.054 -0.862 -1.041", "its_clusters_with_outer_waters": [{"hydrogen_bonds_given_to_the_outer_waters": 0, "hydrogen_bonds_taken_from_them": 6, "ωB97M-V_charge_on_them_e": -0.31, "B3LYP-D4_bonds_to_the_centre_Å": {"F": [1.704, 1.707, 1.708, 1.71, 1.711, 1.712]}, "ωB97M-V_chemical_potential_less_that_with_no_outer_waters_kJ_per_mol": -12.1}], "the_first_cluster's_B3LYP-D4_atoms_Å": "Si 0.000 0.000 0.000; F -0.330 -1.210 1.160; F 0.327 1.213 -1.155; F -1.557 -0.201 -0.662; F -0.601 1.186 1.075; F 1.566 0.206 0.659; F 0.608 -1.193 -1.065; O -3.960 2.719 -0.503; H -3.726 2.300 0.362; H -4.406 2.014 -1.021; O -4.956 0.692 -2.188; H -4.272 0.849 -2.898; H -5.817 0.725 -2.630; O -4.520 -0.853 1.938; H -4.406 -1.093 0.981; H -5.473 -0.723 2.055; O -1.183 -0.842 -4.246; H -0.325 -0.372 -4.405; H -1.340 -1.358 -5.050; O -3.178 1.580 1.881; H -2.256 1.365 1.630; H -3.642 0.711 1.944; O 2.727 -0.630 -2.694; H 3.175 0.038 -2.127; H 1.981 -0.929 -2.132; O -1.688 2.876 -2.077; H -2.442 2.842 -1.439; H -0.998 2.292 -1.702; O -2.969 1.244 -3.915; H -2.464 1.852 -3.320; H -2.366 0.475 -4.053; O 3.638 1.210 -0.796; H 4.457 0.964 -0.340; H 2.917 0.903 -0.204; O 1.150 0.553 -4.567; H 1.794 0.153 -3.925; H 1.559 0.444 -5.438; O 1.566 -2.203 2.866; H 1.111 -2.928 3.320; H 0.895 -1.838 2.251; O -3.982 -1.410 -0.674; H -4.434 -0.730 -1.226; H -3.054 -1.096 -0.653"}], "run_times": ["a search by a learned potential (OrbMol-v2, with a cheap continuum), with single points by B3LYP-D4 in C-PCM water in PySCF, 3 runs (3 to 9 atoms): 18 to 69 s each on 8 vCPUs (AMD EPYC, Intel Xeon).", "relaxation of the likeliest forms by B3LYP-D4 in C-PCM water, in PySCF, 4 runs (3 to 9 atoms): 17 to 70 s each on 4 vCPUs (AMD EPYC).", "a search by a learned potential (OrbMol-v2, with a cheap continuum), with single points and forces by B3LYP-D4 in C-PCM water in PySCF, 2 runs (7 to 9 atoms): 39 to 65 s each on 8 vCPUs (AMD EPYC, Intel Xeon).", "vibrations by B3LYP-D4 in C-PCM water, in PySCF, 4 runs (3 to 9 atoms): 5 to 161 s each on 4 vCPUs (AMD EPYC).", "def2-TZVPD single points in PySCF, in four functionals in SMD water, and in ωB97M-V also in C-PCM and a vacuum, 7 runs (1 to 9 atoms): 8 to 145 s each on 4 vCPUs (AMD EPYC).", "a search of outer waters by a learned potential (OrbMol-v2, with a cheap continuum), 6 runs (37 to 45 atoms): 409 to 967 s each on 32 vCPUs (AMD EPYC).", "relaxation with outer waters by B3LYP-D4 in C-PCM water, in PySCF, 6 runs (37 to 45 atoms): 219 to 811 s each on 16 vCPUs (AMD EPYC, Intel Xeon).", "def2-TZVPD single points in PySCF, in three functionals in SMD water, 3 runs (42 to 45 atoms): 697 to 879 s each on 16 vCPUs (AMD EPYC).", "vibrations with outer waters by B3LYP-D4 in C-PCM water, in PySCF, 5 runs (37 to 45 atoms): 590 to 2,084 s each on 32 vCPUs (AMD EPYC, Intel Xeon).", "single point by B3LYP-D4 in C-PCM water, in PySCF (1 atoms): 10 s on 4 vCPUs (AMD EPYC).", "def2-TZVPD single points in PySCF, in three functionals in SMD water, 3 runs (37 atoms): 510 to 528 s each on 8 vCPUs (AMD EPYC)."]}